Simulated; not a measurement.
{"formula": "Sc6FeGa2", "space_group": "P-62m", "property": "surface energy and work function", "of": {"face": "(1 0 -1 0)", "termination": "Sc, with Ga at 0.46 Å beneath it as cut"}, "method": {"name": "r²SCAN on a slab", "program": "dft", "known_error": "In our r²SCAN tests on four faces of Fe and Ni, work functions were 0.25 to 1.0 eV too low, and Fe's mean surface energy matched measurement; other magnets' are untested."}, "notes": ["The slab was started in the crystal's magnetic order, and no other was tried at the face.", "The surface stress is rough: in our test on one face of a metal, it went from 0.8 to 1.9 N/m with the mesh and the thickness.", "The moments are sizes, for each element's outermost atoms, however deep those lie. Each is within a sphere whose radius is about 0.4 of its atom's shortest bond, so a change in that bond at the face changes the value by that alone.", "The cut breaks 21.6 Sc–Ga (2.96 Å) and 14.4 Sc–Sc (3.25 Å) bonds per nm², for the two new faces together.", "The slab is bare and stoichiometric. A learned potential (PET-OMat) chose its cut and starting positions, from which r²SCAN relaxed it. A reconstruction may have been missed, and no other thickness was tried.", "The remaining notes are on the crystal's structure and ground state.", "r²SCAN puts the magnetic metals Cr, Fe and Co too low in energy beside many of their compounds, so one that has been made can seem unstable, most of all where that element is among its competing phases.", "r²SCAN can give a metal moments that are too large, or that the real one lacks, and can choose the wrong order."], "structure": {"cell": {"a": 7.707, "c": 3.607}, "sites": [["Sc", "3f", 0.4027, 0, 0], ["Sc", "3g", 0.7542, 0, 0.5], ["Fe", "1a", 0, 0, 0], ["Ga", "2d", "1/3", "2/3", 0.5]], "relaxed_in": "r²SCAN", "starting_structure": "a calculated one from the Alexandria database", "slab": {"atoms": 18, "thickness_A": 13.3, "surface_cell": {"a": 3.61, "b": 7.71, "gamma": 90.0}}}, "values": {"surface_energy_J_per_m2": 1.35, "work_function_eV": 3.49, "tensile_surface_stress_averaged_over_directions_N_per_m": 0.7, "outer_atoms_move_out_from_slab_middle_A": {"Sc": -0.16}, "moment_within_spheres_of_topmost_atoms_μB": {"Fe": 2.09}, "their_moment_within_spheres_in_the_crystal_μB": {"Fe": 2.18}}, "ground_state": {"method": "r²SCAN", "program": "dft", "energy_above_hull_meV_per_atom": 40, "magnetic_order": "ferrimagnetic"}, "run_times": {"this_property": ["The learned potential PET-OMat, first guess at the structure, which DFT may not use (9 atoms): 12 s on 4 vCPUs (Intel Xeon).", "The learned potential PET-OMat, screening and relaxations of candidate slabs, 3 runs (at most 96 atoms): from 31 s (1 face) to 4.4 min (9 faces) on 16 vCPUs, summing to 6.0 min.", "r²SCAN relaxation in a fixed cell, 3 runs (spin-polarised, cell with vacuum): from 37 s (18 atoms, 50 k-points, 4 steps) to 70 s (27 atoms, 30 k-points, 5 steps) on 16 vCPUs (AMD EPYC), summing to 2.6 min.", "r²SCAN single point, 6 runs (spin-polarised): from 19 s (9 atoms, 1,152 k-points) to 2.8 min (18 atoms, 120 k-points, cell with vacuum) on 16 vCPUs, summing to 11 min.", "Together these used 5.2 vCPU-hours.", "These runs were for 3 cuts of its faces together."]}}